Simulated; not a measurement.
{"series": "Capture at the levels of Si_Ga–v_Ga in β-Ga₂O₃", "what_changes": "the charge", "about": "These values are gathered from the members' own records, and the series may have further members that aren't given here. A pair of members is compared in the methods that have both. The methods disagree on it if two put it in opposite orders, each by more than any stated margin, and it's otherwise too close to tell if one is within that margin. Signs are counted likewise. A percentage is null where the mean size is within the margin. Agreement between methods doesn't show that they're right.", "quantities": [{"quantity": "the level above the valence band, in eV", "methods_and_checks": ["DFT, in supercells of 120 to 224 sites, with the screened hybrid HSE06, r²SCAN with 1/ε∞ of exact exchange (DD-r²SCAN), the middle-range hybrid HISS and plain r²SCAN. Each has its own band edges and its own curves, along the line between the two charges' minima. A small v is a vacancy. HSE06's levels passed their lab check, missing 55 measured ones, mostly in Si, Ge and GaN, by 0.13 eV on average (10% of the gap), while HISS's and r²SCAN's failed it. HSE06's differences within a host missed by 0.14 eV, nearly their own mean size, its only three in oxides were about 0.4 eV too shallow, and no gate oxide or silicon nitride was checked."], "members": [{"member": "(+2/+1)", "note": "It lies on site 1 of Ga's 2 kinds (4 O at a mean 1.84 Å in the crystal) and site 1 of Ga's 2 kinds (4 O at a mean 1.84 Å in the crystal). Its own record has further notes. The search for starts, in HSE06 or r²SCAN, met a state well under its own lowest Si_Ga–v_Ga(+2), at this charge or another, in which the host had rearranged further or another defect had formed. That state wasn't taken as a start.", "DD-r²SCAN": 1.21}, {"member": "(-1/-2)", "note": "It lies on site 1 of Ga's 2 kinds (4 O at a mean 1.84 Å in the crystal) and site 1 of Ga's 2 kinds (4 O at a mean 1.84 Å in the crystal). -1 is never the stable charge. Its own record has further notes. In Si_Ga–v_Ga(-1), Si has left its site. In Si_Ga–v_Ga(-2), Si has left its site.", "HSE06": 1.57, "DD-r²SCAN": 2.38, "HISS": 2.22, "r²SCAN": 0.8}]}, {"quantity": "the mean of the two charges' relaxation energies, in eV", "methods_and_checks": ["DFT, in supercells of 120 to 224 sites, with the screened hybrid HSE06, r²SCAN with 1/ε∞ of exact exchange (DD-r²SCAN), the middle-range hybrid HISS and plain r²SCAN. Each has its own band edges and its own curves, along the line between the two charges' minima. A small v is a vacancy. These missed their lab check: 20 in HSE06, mostly in GaN, were too large by 0.17 eV on average (53% of their mean), as an offset and not a factor, though changes within a host were good to 28%."], "members": [{"member": "(+2/+1)", "note": "It lies on site 1 of Ga's 2 kinds (4 O at a mean 1.84 Å in the crystal) and site 1 of Ga's 2 kinds (4 O at a mean 1.84 Å in the crystal). Its own record has further notes.", "HSE06": 1.05, "DD-r²SCAN": 1.24, "HISS": 1.32}, {"member": "(-1/-2)", "note": "It lies on site 1 of Ga's 2 kinds (4 O at a mean 1.84 Å in the crystal) and site 1 of Ga's 2 kinds (4 O at a mean 1.84 Å in the crystal). -1 is never the stable charge. Its own record has further notes. In Si_Ga–v_Ga(-1), Si has left its site. In Si_Ga–v_Ga(-2), Si has left its site.", "HSE06": 1.2, "DD-r²SCAN": 1.41, "HISS": 1.48, "r²SCAN": 0.8}], "agreement": {"margin": 0.03, "all methods": {"on_each_member's_sign": {"disagree": 0}, "on_each_pair's_order": {"disagree": 0}}, "DD-r²SCAN against HSE06": {"on_each_member's_sign": {"disagree": 0}, "on_each_pair's_order": {"disagree": 0}, "mean_difference": 0.2, "mean_absolute_difference_as_percent_of_the_mean_size": 17.8, "mean_absolute_difference_in_changes_between_members_as_percent_of_their_mean_size": 13.3}, "HISS against HSE06": {"on_each_member's_sign": {"disagree": 0}, "on_each_pair's_order": {"disagree": 0}, "mean_difference": 0.275, "mean_absolute_difference_as_percent_of_the_mean_size": 24.4, "mean_absolute_difference_in_changes_between_members_as_percent_of_their_mean_size": 6.7}}}, {"quantity": "the classical barrier to capturing an electron, in eV, where the level is in the gap and the curves give one under 2.5", "methods_and_checks": ["DFT, in supercells of 120 to 224 sites, with the screened hybrid HSE06, r²SCAN with 1/ε∞ of exact exchange (DD-r²SCAN), the middle-range hybrid HISS and plain r²SCAN. Each has its own band edges and its own curves, along the line between the two charges' minima. A small v is a vacancy. These missed their lab check: half of 16 in HSE06 were 0.12 to 2.3 eV where the measured activation energy is under 0.09, so a high one doesn't show that the real capture is slow."], "members": [{"member": "(+2/+1)", "note": "It lies on site 1 of Ga's 2 kinds (4 O at a mean 1.84 Å in the crystal) and site 1 of Ga's 2 kinds (4 O at a mean 1.84 Å in the crystal). Its own record has further notes. HSE06's, DD-r²SCAN's and HISS's rest on an extended curve."}, {"member": "(-1/-2)", "note": "It lies on site 1 of Ga's 2 kinds (4 O at a mean 1.84 Å in the crystal) and site 1 of Ga's 2 kinds (4 O at a mean 1.84 Å in the crystal). -1 is never the stable charge. Its own record has further notes. In Si_Ga–v_Ga(-1), Si has left its site. In Si_Ga–v_Ga(-2), Si has left its site."}]}, {"quantity": "the classical barrier to capturing a hole, in eV, where the level is in the gap and the curves give one under 2.5", "methods_and_checks": ["DFT, in supercells of 120 to 224 sites, with the screened hybrid HSE06, r²SCAN with 1/ε∞ of exact exchange (DD-r²SCAN), the middle-range hybrid HISS and plain r²SCAN. Each has its own band edges and its own curves, along the line between the two charges' minima. A small v is a vacancy. These missed their lab check: half of 16 in HSE06 were 0.12 to 2.3 eV where the measured activation energy is under 0.09, so a high one doesn't show that the real capture is slow."], "members": [{"member": "(+2/+1)", "note": "It lies on site 1 of Ga's 2 kinds (4 O at a mean 1.84 Å in the crystal) and site 1 of Ga's 2 kinds (4 O at a mean 1.84 Å in the crystal). Its own record has further notes. HSE06's, DD-r²SCAN's and HISS's rest on an extended curve.", "DD-r²SCAN": 0.0, "HISS": 0.04}, {"member": "(-1/-2)", "note": "It lies on site 1 of Ga's 2 kinds (4 O at a mean 1.84 Å in the crystal) and site 1 of Ga's 2 kinds (4 O at a mean 1.84 Å in the crystal). -1 is never the stable charge. Its own record has further notes. In Si_Ga–v_Ga(-1), Si has left its site. In Si_Ga–v_Ga(-2), Si has left its site. HSE06's, DD-r²SCAN's, HISS's and r²SCAN's rest on an extended curve.", "HSE06": 0.04, "r²SCAN": 0.06}]}]}